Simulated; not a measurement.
{"formula": "KTl2IrBr8", "space_group": "P2/m", "property": "Mössbauer parameters", "of": {"nucleus": "193Ir"}, "method": {"name": "r²SCAN+rVV10", "program": "dft", "known_error": "These runs use's own PAW data, which differ from the ground state's."}, "notes": ["Spin–orbit coupling is left out, which can move the gradients at and beside Tl and Ir. In our tests it moved some heavy elements' by next to nothing, and Bi's in Bi₂Se₃ by over half."], "caution": "The crystal's structure or ground state is in some doubt; see the notes after the results.", "values": {"sites": {"Ir": {"isomer_shift_mm_per_s": -1.5, "quadrupole_splitting_mm_per_s": 1.29, "Vzz_1e21_V_per_m2": 8.37, "asymmetry": 0.1, "Vzz_axis": "towards a neighbouring Br"}}}, "structure": {"cell": {"a": 6.127, "b": 9.093, "c": 7.239, "beta": 111.75}, "sites": [["K", "1a", 0, 0, 0], ["Tl", "2k", 0, 0.2495, 0.5], ["Ir", "1b", 0, 0.5, 0], ["Br", "2m", 0.3062, 0, 0.706], ["Br", "2n", 0.2444, 0.5, 0.7959], ["Br", "4o", 0.2568, 0.307, 0.2185]], "relaxed_in": "r²SCAN+rVV10", "starting_structure": "a calculated one from the Alexandria database"}, "ground_state": {"method": "r²SCAN+rVV10", "program": "dft", "energy_above_hull_meV_per_atom": 68, "magnetic_order": "none"}, "notes_on_the_results": {"notes": ["The parameters are for atoms at rest. Velocities are for the γ ray of 73 keV. The splitting has the sign of eQVzz, for the ground level's tabulated quadrupole moment Q of +751 mb (Stone, IAEA, INDC(NDS)-0833, 2021).", "By Löwdin's projections in the DFT code, Ir's d orbitals hold 7.70 electrons, and dxy + dx²−y² − (dxz + dyz)/2 − dz² is +0.13, with z along the axis of Vzz. These counts move charge from anions to cations, so they compare only between sites with like neighbours, and to about 0.03 electron. A positive imbalance makes Vzz more positive, but uneven p orbitals, which aren't counted, often outweigh it.", "The isomer shift is against Ir metal, from the density at the nucleus by a straight line that is fitted to the measured shifts of 7 sites. So few sites make the known error itself unsure, and five of them are complex ions, which we calculated in salts of our own choice.", "The remaining notes are on the crystal's structure and ground state.", "The crystal's strongest bonds, judged by their lengths, formed layers before its relaxation, and now form a three-dimensional network.", "In our runs, under 1% of the halogen-rich crystals that began from a measured structure were metals without moments. So the real crystal may distort, split its valences or take moments, and have a gap, though HSE06 seldom opened one in such a metal's own structure."]}, "run_times": {"this_property": ["r²SCAN+rVV10 single point with electric field gradients (12 atoms, 504 k-points): 2.7 min on 4 vCPUs (Intel Xeon).", "r²SCAN+rVV10 single point with electric field gradients on a coarser k-mesh as a check (12 atoms, 252 k-points): 57 s on 4 vCPUs (Intel Xeon).", "r²SCAN+rVV10 single point (12 atoms, 252 k-points): 31 s on 16 vCPUs (Intel Xeon).", "Together these used 23 vCPU-minutes."]}}